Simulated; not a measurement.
{"formula": "Ce5NiPb3", "space_group": "P6_3/mcm", "property": "Bader charges", "method": {"name": "r²SCAN, with Bader's analysis of the density", "program": "our DFT code", "known_error": "In our tests on over 100 crystals, our DFT code's and VASP's mean charges of an element differed by 0.01 e in the median, and by about 0.3 e at most, in perchlorates, where our DFT code's match a calculation with all the electrons."}, "notes": ["Sites are numbered by element in the order of the structure's list, and are given only where an element's atoms differ by 0.05 e or more.", "A Bader charge is not an oxidation state: in a salt it's usually smaller, and in an alloy it also counts how the atoms share the space.", "Our own script averages the atoms' charges, and gives any maximum of the density on a bond between two like atoms of a non-metal or metalloid to those atoms.", "Electrons between the atoms, as in an electride, count as an atom's unless the density has a maximum there.", "The values leave out spin–orbit coupling.", "The remaining notes are on the crystal's structure and ground state.", "r²SCAN leaves the 4f electron of trivalent Ce at the Fermi level, which can make an insulator a metal. A partly filled 4f shell has several states in r²SCAN, and a calculation can end in one that is up to 0.1 eV per atom above the lowest.", "r²SCAN can give a metal moments that are too large, or that the real one lacks, and can choose the wrong order."], "caution": "The crystal's structure or ground state is in some doubt; see the notes after the results.", "structure": {"cell": {"a": 9.554, "c": 6.924}, "sites": [["Ce", "4d", "1/3", "2/3", 0], ["Ce", "6g", 0.2388, 0, 0.25], ["Ni", "2b", 0, 0, 0], ["Pb", "6g", 0.6027, 0, 0.25]], "relaxed_in": "r²SCAN", "starting_structure": "a calculated one from the Materials Project"}, "values": {"mean_charges_e": {"Ce": 1.27, "Ni": -1.24, "Pb": -1.7}, "charges_of_unlike_sites_e": {"Ce1": 1.18, "Ce2": 1.32}, "mean_basin_volumes_Å3": {"Ce": 25.0, "Ni": 23.2, "Pb": 41.9}}, "ground_state": {"method": "r²SCAN", "program": "our DFT code", "energy_above_hull_meV_per_atom": 72, "magnetic_order": "ferromagnetic", "kind_of_order_is_decided_in_this_method": false}, "notes_on_the_results": {"notes": ["The remaining notes are on the crystal's structure and ground state.", "The search of magnetic orders also led to another form, with space group P-62m and 30.44 Å³ per atom, which is 10 meV per atom lower, and which the energy above the hull doesn't count.", "In its magnetic order, a distortion shifts atoms by up to 0.02 Å, which is averaged out in the structure that is given."]}, "run_times": {"this_property": ["Our DFT code, r²SCAN single point with Bader charges (18 atoms, 160 k-points, spin-polarised): 29 min on 16 vCPUs (AMD EPYC)."]}}